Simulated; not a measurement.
{"formula": "MgNb2O6", "space_group": "P2_1/c", "property": "band gap under pressure", "method": {"name": "r²SCAN, from cells of slightly less and more volume with the shape and atoms relaxed, at 0 K", "program": "dft", "known_error": "In our tests of r²SCAN on nine mostly stiff crystals without moments, the gap's dE/d ln V was on average 1.0 eV from the measured one and its dE/dP 7 meV per GPa, though a soft crystal's error per GPa can be many times that."}, "notes": ["The remaining notes are on the crystal's structure and ground state.", "In a wide-gap oxide of Ti, V, Nb, Ta, Mo or W, the gap in r²SCAN is typically 0 to 15% below the measured edge of absorption, by our tests."], "caution": "Some of these results are doubtful; see the notes after them.", "values": {"gap_slope_with_pressure_meV_per_GPa": 0.8, "gap_slope_with_log_volume_eV": -0.09, "least_direct_gap_slope_with_log_volume_eV": -0.02, "hydrostatic_bulk_modulus_GPa": 110}, "structure": {"cell": {"a": 5.229, "b": 4.779, "c": 9.949, "beta": 120.06}, "sites": [["Mg", "2a", 0, 0, 0], ["Nb", "4e", 0.3192, 0.0474, 0.8144], ["O", "4e", 0.0032, 0.2289, 0.1767], ["O", "4e", 0.3361, 0.1897, 0.9974], ["O", "4e", 0.3528, 0.7415, 0.6801]], "relaxed_in": "r²SCAN", "starting_structure": "a calculated one from the Alexandria database"}, "ground_state": {"method": "r²SCAN", "program": "dft", "energy_above_hull_meV_per_atom": 81, "band_gap_eV": 3.46, "magnetic_order": "none"}, "notes_on_the_results": {"notes": ["With 2% less and more volume (steps of 0.02 in ln V), and the shape and atoms relaxed, the pressure changes by +2.31 and −2.09 GPa, which is a bulk modulus of 110 GPa. Each 1% of volume changes a by 0.22%, b by 0.55% and c by 0.17%, and the angles too.", "The r²SCAN gap changes by +2 meV when squeezed and by −2 meV when stretched, so dE/d ln V is −0.09 eV and dE/dP is 0.8 meV per GPa.", "The least direct gap changes by +2 meV when squeezed and by +1 meV when stretched, so its dE/d ln V is −0.02 eV and its dE/dP is 0.2 meV per GPa. The two sides differ, so that slope is rough.", "A slope of under 1 eV in the volume is within the method's error, so even its sign is unsure.", "The remaining notes are on the crystal's structure and ground state.", "The crystal lies 81 meV per atom above another structure of this formula, a measured one (COD 9012222) in space group Pbcn."]}, "run_times": {"this_property": ["r²SCAN relaxation in a fixed cell, 7 runs (18 atoms, 168 k-points): from 7 s (1 step) to 22 s (6 steps) on 16 vCPUs (AMD EPYC), summing to 2.0 min.", "r²SCAN single point with band energies, 3 runs (18 atoms, 48 k-points): from 7 s (bands at 66 k-points) to 8 s (bands at 67 k-points) on 16 vCPUs (AMD EPYC), summing to 22 s.", "Together these used 38 vCPU-minutes."]}}